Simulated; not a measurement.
{"formula": "As2O3", "space_group": "P2_1/c", "property": "an insulator's quasiparticle gap, as photoemission measures it", "method": {"name": "G₀W₀, starting from the crystal as relaxed in r²SCAN+rVV10", "program": "dft", "settings": {"start": "r²SCAN"}, "as_run": ["G₀W₀ from r²SCAN, by the DFT code, on the structure that r²SCAN+rVV10 relaxed in the DFT code, with the screening's full dependence on frequency and without spin–orbit coupling or phonons."], "by_quantity": ["band gap, least direct gap: G₀W₀ from r²SCAN"], "in_general": "One step of many-body perturbation theory corrects a starting functional's band edges for screened exchange and correlation. Excitons, phonons and spin–orbit coupling, which usually lower absorption edges, are left out. Started from r²SCAN it averaged 0.1 eV above 24 simple solids' measured gaps, and started from HSE06 0.3, scattering by 0.2. From r²SCAN, shallow filled d levels left gaps too narrow, by 1.4 eV in CuCl and 0.5 in ZnO, probably partly because our basis is incomplete. The DFT code calculates the quasiparticle levels. Our own scripts extrapolate them in plane waves and k-points, interpolate the corrections onto the crystal's denser bands, and for heavy atoms may estimate spin–orbit coupling from its effect in r²SCAN."}, "notes": ["G₀W₀ from r²SCAN, by the DFT code, on the structure that r²SCAN+rVV10 relaxed in the DFT code, with the screening's full dependence on frequency and without spin–orbit coupling or phonons."], "caution": "Some of these results are doubtful; see the notes after them.", "structure": {"cell": {"a": 4.525, "b": 12.846, "c": 6.68, "beta": 127.92}, "sites": [["As", "4e", 0.1551, 0.1481, 0.1493], ["As", "4e", 0.2852, 0.099, 0.7412], ["O", "4e", -0.0005, 0.5998, 0.6564], ["O", "4e", 0.1408, 0.2177, 0.5678], ["O", "4e", 0.313, 0.6399, 0.4491]], "relaxed_in": "r²SCAN+rVV10", "starting_structure": "a measured one from the Crystallography Open Database"}, "values": {"band_gap_by_G₀W₀_from_r²SCAN_in_eV": 6.0, "least_direct_gap_by_G₀W₀_from_r²SCAN_in_eV": 6.16, "excess_of_the_least_direct_gap_over_the_band_gap_by_G₀W₀_from_r²SCAN_in_eV": 0.16}, "notes_on_the_results": {"notes": ["Band gap by G₀W₀: 6.00 eV, indirect, from a point near k = (0.09, 0.06, 0.02) to a point near k = (0.38, 0, −0.63). The least direct gap is 6.16 eV, at a point near k = (0.32, 0, −0.61). Here k is in the reciprocal axes of the conventional cell.", "In r²SCAN without rVV10, G₀W₀'s two edge states lie 4.24 eV apart. With bare exact exchange in place of r²SCAN's exchange and correlation they would lie 11.9 eV apart, so screening takes back 5.9 eV. The quasiparticles' weights Z are 0.79 at the top and 0.82 at the bottom.", "Convergence: 18 k-points, with the screening and the empty bands cut off at 100 eV, give an unconverged 5.66 eV. Extrapolating the mesh, from 10 and 18 points, changes that by −0.02 eV. Extrapolating the basis, by runs with harder PAW files and cutoffs of up to 260 eV on a coarser mesh, and by a remainder that is fitted to higher cutoffs in small cells, changes it by +0.36 eV. An edge lies between the mesh's points, where the correction is interpolated. The numerical error is about ±0.08 eV, mostly from the basis.", "Spin–orbit coupling changes r²SCAN's gap by under 0.02 eV."], "on_the_method": {"caveats": ["An edge lies between the mesh's points, where the correction is interpolated. The numerical error is about ±0.08 eV, mostly from the basis."], "uncertainty_of_the_calculation": {"band gap": "0.08 eV"}}}, "run_times": {"this_calculation": ["G₀W₀@r²SCAN quasiparticle energies with their ground state, 3 runs (20 atoms): from 96 s (4 k-points, 792 bands, 100 eV screening cutoff) to 6.6 min (10 k-points, 792 bands, 100 eV screening cutoff) on 4 vCPUs (AMD EPYC), summing to 11 min.", "G₀W₀@r²SCAN quasiparticle energies with their ground state, 2 runs (20 atoms): 2.7 min (4 k-points, 1,570 bands, 165 eV screening cutoff) and 5.7 min (18 k-points, 792 bands, 100 eV screening cutoff) on 16 vCPUs (AMD EPYC).", "G₀W₀@r²SCAN quasiparticle energies with their ground state (20 atoms, 4 k-points, 3,012 bands, 260 eV screening cutoff): 9.5 min on 60 vCPUs (AMD EPYC).", "r²SCAN+rVV10 single point with band energies (20 atoms, 30 k-points, bands at 13 k-points): 10 s on 16 vCPUs (AMD EPYC).", "r²SCAN single point (20 atoms, 30 k-points): 12 s on 4 vCPUs (AMD EPYC).", "r²SCAN single point (20 atoms, 120 k-points): 17 s on 16 vCPUs (Intel Xeon).", "r²SCAN single point with band energies, 3 runs (20 atoms, 30 k-points): from 7 s (bands at 45 k-points) to 26 s (bands at 83 k-points) on 16 vCPUs (AMD EPYC), summing to 41 s.", "r²SCAN single point with band energies (20 atoms, 30 k-points, bands at 5 k-points): 13 s on 4 vCPUs (AMD EPYC).", "r²SCAN+SOC single point with band energies (20 atoms, 30 k-points, with a search for the band edges over many further k-points): 8.2 min on 16 vCPUs (AMD EPYC).", "Together these used 15 vCPU-hours."]}}